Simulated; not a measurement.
{"formula": "Cs2LiAsO4", "space_group": "Cmc2_1", "property": "spin–orbit splittings at the band edges", "method": {"name": "r²SCAN with spin–orbit coupling", "program": "dft", "known_error": "In our tests on 11 semiconductors with no atom heavier than tellurium, r²SCAN's split-off energies were typically 5% under the measured ones (in Carrier and Wei, arXiv:cond-mat/0403409), while its gaps are usually too narrow, and its spin splittings have had only one test against measurement (Sakano et al., arXiv:1205.3005)."}, "notes": ["The bands, and so the gap, were made self-consistent with spin–orbit coupling, with no atom moved.", "Coordinates of k are in the reciprocal axes of the conventional cell.", "The remaining notes are on the crystal's structure and ground state.", "The gap in r²SCAN is typically 20 to 30% too narrow, by our tests."], "structure": {"cell": {"a": 5.979, "b": 12.261, "c": 8.201}, "sites": [["Cs", "4a", 0, 0.0664, 0], ["Cs", "4a", 0, 0.3953, 0.1466], ["Li", "4a", 0, 0.2067, 0.4165], ["As", "4a", 0, 0.3017, 0.7023], ["O", "4a", 0, 0.1658, 0.6586], ["O", "4a", 0, 0.3619, 0.5152], ["O", "8b", 0.2321, 0.3383, 0.8073]], "relaxed_in": "r²SCAN", "starting_structure": "a measured one from the Crystallography Open Database"}, "values": {"r²SCAN_gap_without_the_coupling_eV": 4.78, "r²SCAN_gap_with_the_coupling_eV": 4.78, "valence_top_at": "near k = (0, 0.67, 0)", "conduction_bottom_at": "Γ", "valence_spin_splitting_meV": 3, "conduction_spin_splitting_meV": 0, "conduction_spin_splitting_coefficient_α_eV_Å": "under 0.05"}, "ground_state": {"method": "r²SCAN", "program": "dft", "energy_above_hull_meV_per_atom": 0, "magnetic_order": "none"}, "notes_on_the_results": {"notes": ["Without the coupling, neither edge is a threefold level that lies clear of the other bands, so no split-off energy is given.", "Spins at the valence edge: the band's two branches lie 2.6 meV apart. The edge lies 0.171 Å⁻¹ from the zone-boundary point k = (0, 1, 0), where time reversal makes them meet, and 3.6 meV higher than the band there. That is more than the splitting, so the edge has been moved by something else, and no linear coefficient describes it.", "Spins at the conduction edge: the band's two branches lie within 1 meV of each other. Near Γ they have no splitting that is linear in k, or one with a coefficient under 0.05 eV Å."]}, "run_times": {"this_property": ["r²SCAN+SOC single point with band energies (16 atoms, 45 k-points, with a search for the band edges over many further k-points): 62 s on 16 vCPUs (AMD EPYC)."]}}